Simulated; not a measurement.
{"formula": "Rb2LiGaBi2", "space_group": "Ibam", "property": "relaxed structure and formation energy", "method": {"name": "r²SCAN+rVV10", "program": "our DFT code"}, "notes": ["A learned potential took the relaxation's first steps, and DFT finished it. No distortion of lower symmetry was looked for, except any that an order of spins or orbitals brings, so the crystal may be unstable against one.", "The values with spin–orbit coupling rest on a further run, with no atom moved. All the others leave it out. In our tests on six compounds, our DFT code and VASP differed by 0.01 eV per atom on average in the coupling's effect on the formation energy.", "The hull is built from a list of measured and predicted phases of these elements, in the same method. Most of those were relaxed by a learned potential and then loosely by DFT, which in a few left the potential's cell as it was.", "Without spin–orbit coupling, which lowers free atoms of Tl, Pb, Bi and Po, the cohesive energy is too high.", "The formation energy is relative to bcc Rb, bcc Li, α-Ga and rhombohedral Bi.", "Our list of phases has no other structure of this formula, so none was compared.", "Its two gaps alone don't show whether spin–orbit coupling has inverted the bands.", "Without spin–orbit coupling, the gap in r²SCAN+rVV10 of a compound of Pb, Bi or Po can be far wider than the real one, as it is in PbTe and Bi₂Te₃.", "With spin–orbit coupling a gap in r²SCAN+rVV10 is usually too narrow, unless the bands are inverted, so it needn't be nearer the real one than the gap without."], "caution": "Some of these results are doubtful; see the notes after them.", "structure": {"cell": {"a": 6.976, "b": 16.462, "c": 7.031}, "sites": [["Rb", "8j", 0.238, 0.1676, 0], ["Li", "4a", 0, 0, 0.25], ["Ga", "4b", 0.5, 0, 0.25], ["Bi", "8j", 0.2281, 0.4065, 0]], "relaxed_in": "r²SCAN+rVV10", "before_relaxation": {"source": "a calculated one from the Alexandria database", "space_group": "Ibam", "cell": {"a": 7.063, "b": 16.959, "c": 7.157}, "sites": [["Rb", "8j", 0.2394, 0.1667, 0], ["Li", "4a", 0, 0, 0.25], ["Ga", "4b", 0.5, 0, 0.25], ["Bi", "8j", 0.229, 0.4073, 0]]}}, "values": {"formation_energy_eV_per_atom": -0.497, "energy_above_hull_meV_per_atom": 0, "cohesive_energy_eV_per_atom": 2.4, "band_gap_eV": 0.56, "gap_is_direct": true, "least_direct_gap_eV": 0.56, "density_g_per_cm3": 5.48, "volume_Å3_per_atom": 33.64, "magnetic_order": "none", "formation_energy_with_spin_orbit_eV_per_atom": -0.486, "band_gap_with_spin_orbit_eV": 0.05, "least_direct_gap_with_spin_orbit_eV": 0.05, "dimensions_of_bonding": 3, "is_polar": false, "nearest_neighbours_Å": {"Ga–Bi": 2.83, "Li–Bi": 3.01, "Rb–Bi": 3.63}, "neighbours": {"Rb": "6 Bi at 3.63 to 4.31 Å, 2 Li at 3.67 Å, 2 Ga at 3.75 Å and 4 Rb (2 at 4.42 and 2 at 4.44 Å)", "Li": "4 Bi at 3.01 Å, 2 Ga at 3.49 Å, 2 Li at 3.52 Å and 4 Rb at 3.67 Å", "Ga": "4 Bi at 2.83 Å, 2 Li at 3.49 Å, 2 Ga at 3.52 Å and 4 Rb at 3.75 Å", "Bi": "2 Ga at 2.83 Å, 2 Li at 3.01 Å and 5 Rb at 3.63 to 3.93 Å [1 more Rb at 4.31 Å]"}, "lowest_mixture_of_other_formulas": [{"formula": "Rb2GaBi2", "space_group": "Pnma", "share_of_atoms": 0.641, "formation_energy_eV_per_atom": -0.439, "structure_is_by_analogy": true}, {"formula": "RbLi2Bi", "space_group": "Pmmn", "share_of_atoms": 0.256, "formation_energy_eV_per_atom": -0.6, "structure_is_from": "OQMD"}, {"formula": "Li3Bi", "space_group": "Fm-3m", "share_of_atoms": 0.051, "formation_energy_eV_per_atom": -0.62, "structure_is_from": "the Materials Project"}, {"formula": "RbGa3", "space_group": "I-4m2", "share_of_atoms": 0.051, "formation_energy_eV_per_atom": -0.231, "structure_is_from": "the Materials Project"}], "energy_above_that_mixture_meV_per_atom": -18}, "notes_on_the_results": {"notes": ["With a gap as narrow as this crystal's, r²SCAN+rVV10 can put the wrong valley lowest, as it does in Ge.", "The relaxed crystal is itself among the listed phases, one from Alexandria.", "No moments survive from a start with parallel spins.", "The band gap is direct, at the zone-boundary point k = (0, 1, 0). Here k is in the reciprocal axes of the conventional cell."], "on_the_method": {"known_error": "On compounds with a large volume per atom in our tests, it missed measured formation enthalpies by 0.06 eV per atom and volumes by 1.7% on average. Its competing phases and elements may have used any of our builds. Put on one zero, their energies agreed within 0.13 meV per atom in nine of ten, but about one magnetic run in fifty ended in another state."}}, "run_times": {"relaxation_and_ground_state": ["The learned potential PET-MAD, first guess at the structure, which DFT may not use (12 atoms): 13 s on 4 vCPUs (AMD EPYC).", "Our DFT code, r²SCAN+rVV10 single point, 3 runs (12 atoms): from 22 s (32 k-points) to 33 s (32 k-points, spin-polarised) on 4 vCPUs (Intel Xeon), summing to 83 s.", "Our DFT code, r²SCAN+rVV10 relaxation (12 atoms, 48 k-points, 5 steps): 7 s on 16 vCPUs (AMD EPYC).", "Our DFT code, r²SCAN+rVV10 single point with band energies (12 atoms, 64 k-points, bands at 59 k-points): 7 s on 16 vCPUs (AMD EPYC).", "Our DFT code, r²SCAN+rVV10 single point with band energies, 3 runs (12 atoms, 64 k-points): from 21 s (bands at 7 k-points) to 34 s (bands at 15 k-points) on 4 vCPUs (Intel Xeon), summing to 85 s.", "Our DFT code, r²SCAN+rVV10+SOC single point with band energies, 2 runs (12 atoms, 32 k-points): 10 s (bands at 9 k-points) and 24 s (with a search for the band edges over many further k-points) on 16 vCPUs.", "Together these used 25 vCPU-minutes."]}}